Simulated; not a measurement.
{"formula": "CsLiTlBr3", "space_group": "P2_1/m", "property": "electric field gradients and quadrupole couplings", "method": {"name": "r²SCAN+rVV10", "program": "dft", "known_error": "In our tests on 74 crystals, 83 quadrupole couplings of various elements lay typically 10% from the measured ones, and within 25% four times in five, though small ones can be far off."}, "notes": ["The gradients are for atoms at rest. Vzz is the tensor's principal value of largest size. A coupling is the size of eQVzz/h, for the isotope's tabulated quadrupole moment Q (Stone, IAEA, INDC(NDS)-0833, 2021). A site's number counts its element's sites in the structure's order.", "Spin–orbit coupling is left out, which can move the gradients at and beside Tl. In our tests it moved some heavy elements' by next to nothing, and Bi's in Bi₂Se₃ by over half.", "We haven't compared a gradient at Tl with measurement, so the known error doesn't cover it.", "The remaining notes are on the crystal's structure and ground state.", "Without spin–orbit coupling, the gap in r²SCAN+rVV10 of a halide of Tl or Pb is typically about 10% too narrow.", "With spin–orbit coupling a gap in r²SCAN+rVV10 is usually too narrow, so it needn't be nearer the real one than the gap without."], "caution": "Some of these results are doubtful; see the notes after them.", "values": {"sites": {"Cs": {"Vzz_1e21_V_per_m2": -3.96, "asymmetry": 0.13, "isotope": "133Cs", "quadrupole_coupling_size_MHz": 0.329, "highest_NQR_line_MHz": 0.07}, "Li": {"Vzz_1e21_V_per_m2": 0.058, "asymmetry": 0.96, "isotope": "7Li", "quadrupole_coupling_size_MHz": 0.056, "highest_NQR_line_MHz": 0.032}, "Tl": {"Vzz_1e21_V_per_m2": -3.33, "asymmetry": 0.41}, "Br1": {"Vzz_1e21_V_per_m2": 5.16, "asymmetry": 0.43, "Vzz_axis": "along b", "isotope": "79Br", "quadrupole_coupling_size_MHz": 38.5, "highest_NQR_line_MHz": 19.9}, "Br2": {"Vzz_1e21_V_per_m2": -3.23, "asymmetry": 0.71, "Vzz_axis": "along b", "isotope": "79Br", "quadrupole_coupling_size_MHz": 24.1, "highest_NQR_line_MHz": 13.0}, "Br3": {"Vzz_1e21_V_per_m2": -2.27, "asymmetry": 0.62, "Vzz_axis": "along b", "isotope": "79Br", "quadrupole_coupling_size_MHz": 17.0, "highest_NQR_line_MHz": 9.01}}}, "structure": {"cell": {"a": 10.081, "b": 4.481, "c": 10.356, "beta": 100.14}, "sites": [["Cs", "2e", 0.2078, 0.25, 0.166], ["Li", "2e", 0.6008, 0.25, 0.0886], ["Tl", "2e", 0.1644, 0.25, 0.6417], ["Br", "2e", 0.4964, 0.25, 0.8447], ["Br", "2e", 0.8477, 0.25, 0.1155], ["Br", "2e", 0.8504, 0.25, 0.5861]], "relaxed_in": "r²SCAN+rVV10", "starting_structure": "a calculated one from the Alexandria database"}, "ground_state": {"method": "r²SCAN+rVV10", "program": "dft", "energy_above_hull_meV_per_atom": 48, "magnetic_order": "none"}, "notes_on_the_results": {"notes": ["By Löwdin's projections, Br1's p orbital along the axis of Vzz holds 1.87 electrons, and the two across it 1.88 each on average; Br2's p orbital along the axis of Vzz holds 1.84 electrons, and the two across it 1.83 each on average; Br3's p orbital along the axis of Vzz holds 1.81 electrons, and the two across it 1.79 each on average. These counts move charge from anions to cations, so they compare only between sites with like neighbours, and to about 0.03 electron. In our tests an imbalance of under 0.2 electron followed the gradient poorly.", "Where the asymmetry is near 1, Vzz's sign and axis say little."]}, "run_times": {"this_property": ["r²SCAN+rVV10 single point with electric field gradients (12 atoms, 90 k-points): 18 s on 16 vCPUs (Intel Xeon).", "r²SCAN+rVV10 single point (12 atoms, 90 k-points): 25 s on 16 vCPUs (Intel Xeon).", "Together these used 11 vCPU-minutes."]}}